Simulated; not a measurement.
{"material": "amorphous Si₀.₈Ti₀.₂O₂ on monolayer MoSe₂", "family": "amorphous insulators on monolayer channels", "design": {"channel": "MoSe2", "host": "Si", "guest": "Ti", "share": 0.2, "nitrogen": 0}, "what": "one periodic stack of amorphous Si₀.₈Ti₀.₂O₂ and monolayer MoSe₂, with two interfaces", "formula": "Mo12Ti9H8O94Se24Si36", "method": "A stack is periodic, with one perfect trigonal prismatic sheet of 12 formula units between the two faces of a film of the insulator. The film was melted and quenched alone by the learned potential PET-MAD, with every mass set to 25 u, and four hydrogens on each face, which extra anions balance (two H₂O in an oxide). Restraints kept it within 21 Å, the anions apart, and each hydrogen on an anion near its face. That potential, with D3's dispersion, laid the sheet on the film and set the stack's height. Then r²SCAN+rVV10 relaxed its atoms for up to about eight steps at Γ, and r²SCAN at one other k-point lined up the sheet and the film's middle by the potentials at their atoms. The insulator's edges are medians over 6 cells of the glass alone, which PET-MAD quenched and r²SCAN relaxed. They are from PBE0 with 1/ε∞ of exact exchange, in one snapshot of PET-MAD's zero-point and 300 K vibrations. The sheet is cut from the 2H crystal, as r²SCAN+rVV10 relaxes that. Its edges are the free sheet's in HSE06, each moved as spin–orbit coupling moves r²SCAN's. The code is our DFT code, but for the crystal, the spin–orbit shifts and the glass's ε∞, which are VASP's. VASP is version 6.6.1, in our patched build r9 for the channel, and its unpatched build for the permittivity. Stacks and cells of the glass are tested by their structures, with limits of our own, and those that fail are left out of the means. A stack fails if its film flew apart in the melt, if its film is polarised, if it holds a molecule of N₂, or if it partly crystallised. A cell of the glass fails for either of the last two reasons, and also counts as partly crystallised if neighbouring cations' bond-order vectors q₆ overlap by over 0.5 on average. One with a bond between two anions is also run in r²SCAN on 2×2×2 k-points, and fails unless it has a gap of at least 0.5 eV there. Any that fail several tests are counted under only one. The method's own check against measurements was made without these tests. A film counts as polarised if its ions' formal charges, such as −2 for O, add up to a dipole of over 15 e Å, or if its potential varies by over 1 eV with depth. That potential is r²SCAN's at the atoms, less the bulk glass's, averaged over each of six layers 3 Å deep, and without the part that the two surfaces share in the median of this design's films.", "check_against_measurements": {"summary": "This method failed its check, against 20 barriers for holes by photoemission on MoS₂ and WS₂ of one or more layers. A change of insulator was 1.31 eV off (root mean square), where 0.5 was allowed and predicting no change gives 1.28. The values were 1.0 eV off, and the worst, one each of TiO₂ and ZnO, 2.5 eV. Three changes of channel on silica were 0.95 eV off, against 0.57. Six conduction edges by internal photoemission were from 0.4 eV too low to 1.4 eV too high. These figures are from before hydrogen was tethered to the anions in the melt. The channel's gap, which the barrier for electrons subtracts, is unchecked, as are the density, the permittivity and the bonds.", "properties": {}}, "caveats": ["A stack has a gap if r²SCAN gives it over 0.3 eV at its one k-point. The others are averaged in, and the mean is unsound if they are the majority.", "By our own rule, a cell is partly crystallised if its cations' strongest Bragg peak is over half a perfect crystal's. Glassy ones have 0.15 to 0.4 of it, and some lie between.", "The hybrid's gaps of these glasses can miss those of real films by about 2 eV either way. Silica's is 9.9 eV against a measured 8.9 (Afanas'ev and Stesmans, 2000).", "The quick quench leaves defects in some films, such as molecules of water, or silicon with under four anions."], "caution": "Some of these results are doubtful; see the notes after them.", "this_stack": {"electron_barrier_ev": 1.189, "hole_barrier_ev": 4.772, "r2scan_gap_at_one_k_point_ev": 1.614}, "mean_of_all_stacks": {"electron_barrier_ev": 1.491, "hole_barrier_ev": 4.467, "percent_with_a_gap": 100.0}, "stacks_in_the_mean": "12 of 16", "partly_crystallised": false, "strongest_bragg_peak_of_the_cations": 0.186, "closest_pair_across_without_hydrogen": {"atoms": "Se–O", "angstrom": 3.06}, "hydrogens_on_no_anion": 0, "oxygens_with_two_or_more_hydrogens": 1, "silicons_with_under_four_anions": 1, "quench_ps": 13.8, "structure_from_learned_potential": {"lattice_angstrom": [[11.46, 0.0, 0.0], [-5.73, 9.924, 0.0], [0.0, 0.0, 29.212]], "sites_fractional": [["Mo", 0.1315, 0.6593, 0.0548], ["Se", 0.7978, 0.3254, 0.9985], ["Se", 0.7996, 0.3242, 0.112], ["Mo", 0.2976, 0.9905, 0.0556], ["Se", 0.9627, 0.6573, 0.9995], ["Se", 0.9654, 0.6585, 0.1123], ["Mo", 0.132, 0.1579, 0.0547], ["Se", 0.7979, 0.8237, 0.9985], ["Se", 0.7986, 0.8257, 0.1119], ["Mo", 0.2986, 0.4915, 0.0548], ["Se", 0.9654, 0.1578, 0.9979], ["Se", 0.9658, 0.1589, 0.1112], ["Mo", 0.4652, 0.8249, 0.0553], ["Se", 0.1325, 0.4932, 0.9981], ["Se", 0.1309, 0.4922, 0.1103], ["Mo", 0.4655, 0.3249, 0.0555], ["Se", 0.1319, 0.9902, 0.9983], ["Se", 0.1302, 0.9914, 0.1113], ["Mo", 0.6321, 0.6583, 0.0557], ["Se", 0.2999, 0.3249, 0.9982], ["Se", 0.2976, 0.3245, 0.1117], ["Mo", 0.7986, 0.9912, 0.0549], ["Se", 0.4661, 0.6587, 0.9987], ["Se", 0.464, 0.6575, 0.1118], ["Mo", 0.6323, 0.1574, 0.0552], ["Se", 0.2988, 0.8256, 0.9984], ["Se", 0.2981, 0.8244, 0.1121], ["Mo", 0.798, 0.4914, 0.0559], ["Se", 0.4638, 0.1563, 0.9996], ["Se", 0.4661, 0.1583, 0.1117], ["Mo", 0.9642, 0.8244, 0.0552], ["Se", 0.6323, 0.4919, 0.9992], ["Se", 0.6312, 0.4912, 0.1125], ["Mo", 0.9653, 0.3249, 0.0545], ["Se", 0.6313, 0.9907, 0.9985], ["Se", 0.6325, 0.9913, 0.1117], ["Si", 0.1697, 0.4859, 0.5757], ["O", 0.0746, 0.4476, 0.7209], ["O", 0.2006, 0.6538, 0.2625], ["O", 0.4435, 0.4317, 0.6101], ["O", 0.5841, 0.753, 0.5984], ["O", 0.1048, 0.1116, 0.5289], ["O", 0.8385, 0.7985, 0.5975], ["O", 0.2062, 0.962, 0.4293], ["O", 0.7183, 0.3843, 0.3036], ["Si", 0.8662, 0.6384, 0.3938], ["O", 0.8028, 0.8006, 0.5111], ["O", 0.1529, 0.9826, 0.6873], ["O", 0.8237, 0.3471, 0.6739], ["O", 0.773, 0.2735, 0.8703], ["Si", 0.1605, 0.013, 0.5468], ["O", 0.1205, 0.1137, 0.7685], ["O", 0.0254, 0.0858, 0.6423], ["Si", 0.0702, 0.9285, 0.4035], ["O", 0.0801, 0.6879, 0.9059], ["Ti", 0.6083, 0.8365, 0.3895], ["Si", 0.8227, 0.7994, 0.4569], ["O", 0.4918, 0.4374, 0.321], ["Si", 0.1439, 0.4648, 0.4762], ["Si", 0.1018, 0.493, 0.2466], ["Si", 0.5444, 0.1537, 0.4019], ["O", 0.9659, 0.1163, 0.3149], ["Si", 0.7555, 0.4512, 0.5379], ["Si", 0.3678, 0.3954, 0.6587], ["O", 0.0422, 0.8582, 0.5427], ["O", 0.0024, 0.7782, 0.3808], ["O", 0.2231, 0.8545, 0.3205], ["O", 0.2899, 0.7478, 0.8145], ["Si", 0.6046, 0.4708, 0.7978], ["O", 0.8492, 0.6108, 0.5461], ["O", 0.2253, 0.2866, 0.3254], ["Si", 0.2844, 0.8821, 0.824], ["O", 0.9959, 0.6016, 0.317], ["O", 0.3527, 0.5217, 0.2773], ["O", 0.6214, 0.7052, 0.7419], ["O", 0.7429, 0.9794, 0.2673], ["O", 0.5728, 0.2965, 0.9099], ["O", 0.4418, 0.3768, 0.7955], ["O", 0.0527, 0.3671, 0.8895], ["O", 0.2848, 0.0322, 0.5157], ["O", 0.3002, 0.8357, 0.4783], ["Si", 0.1109, 0.1287, 0.3219], ["O", 0.4826, 0.8317, 0.4278], ["O", 0.3496, 0.3038, 0.5306], ["Si", 0.2976, 0.1274, 0.2542], ["Ti", 0.8824, 0.3383, 0.6172], ["O", 0.4452, 0.8682, 0.2959], ["O", 0.7425, 0.605, 0.3598], ["Ti", 0.8961, 0.4266, 0.2927], ["O", 0.1761, 0.3422, 0.4822], ["Si", 0.3674, 0.6706, 0.7965], ["O", 0.2848, 0.0772, 0.2016], ["Si", 0.6239, 0.5882, 0.7112], ["Si", 0.2283, 0.4813, 0.7204], ["O", 0.8663, 0.4961, 0.396], ["Si", 0.6423, 0.7374, 0.7963], ["Si", 0.3096, 0.3896, 0.8036], ["O", 0.9927, 0.8439, 0.7726], ["O", 0.0486, 0.4036, 0.2934], ["O", 0.7653, 0.9257, 0.6547], ["O", 0.1702, 0.3435, 0.572], ["O", 0.0211, 0.0032, 0.8454], ["Ti", 0.9139, 0.3321, 0.8311], ["O", 0.549, 0.2924, 0.3869], ["O", 0.7747, 0.4042, 0.4874], ["O", 0.3301, 0.5321, 0.8243], ["O", 0.2726, 0.4614, 0.6694], ["O", 0.4599, 0.0897, 0.4484], ["Si", 0.4692, 0.6788, 0.5592], ["O", 0.7899, 0.8526, 0.8116], ["Si", 0.7163, 0.7843, 0.6287], ["O", 0.797, 0.2102, 0.3104], ["O", 0.518, 0.7062, 0.3472], ["O", 0.2107, 0.2713, 0.8392], ["Si", 0.8821, 0.7643, 0.5496], ["O", 0.357, 0.2901, 0.252], ["Si", 0.3815, 0.7562, 0.4704], ["Si", 0.4745, 0.4269, 0.5562], ["O", 0.703, 0.2029, 0.413], ["O", 0.7244, 0.9878, 0.3572], ["O", 0.9676, 0.2011, 0.8167], ["Ti", 0.8358, 0.3655, 0.4369], ["O", 0.8286, 0.6639, 0.4452], ["Si", 0.8856, 0.0813, 0.6538], ["O", 0.6789, 0.5172, 0.7478], ["O", 0.5257, 0.7744, 0.8075], ["O", 0.2079, 0.0489, 0.5996], ["O", 0.6236, 0.6054, 0.8235], ["Si", 0.3863, 0.9627, 0.3151], ["O", 0.8138, 0.5107, 0.9003], ["O", 0.8946, 0.152, 0.7031], ["Ti", 0.3885, 0.6843, 0.3083], ["O", 0.1502, 0.0654, 0.2785], ["Si", 0.0708, 0.1451, 0.8177], ["O", 0.7007, 0.7958, 0.4289], ["O", 0.6015, 0.4092, 0.547], ["O", 0.6643, 0.3945, 0.8266], ["O", 0.9523, 0.4731, 0.2328], ["O", 0.2809, 0.9284, 0.8728], ["O", 0.2828, 0.2346, 0.6643], ["Si", 0.1572, 0.6921, 0.3138], ["Si", 0.3136, 0.9802, 0.4681], ["O", 0.276, 0.9542, 0.7786], ["O", 0.2752, 0.5996, 0.457], ["O", 0.4965, 0.5669, 0.5352], ["O", 0.4759, 0.0428, 0.3601], ["O", 0.9629, 0.9285, 0.4399], ["O", 0.0077, 0.4021, 0.446], ["O", 0.3271, 0.6303, 0.7431], ["O", 0.8614, 0.17, 0.6152], ["Ti", 0.144, 0.9793, 0.7487], ["Si", 0.1659, 0.0881, 0.6474], ["Si", 0.8091, 0.0694, 0.313], ["O", 0.1681, 0.4461, 0.2074], ["Si", 0.9521, 0.6145, 0.8721], ["O", 0.114, 0.5056, 0.5266], ["Si", 0.3539, 0.3863, 0.2935], ["Si", 0.1962, 0.2737, 0.5275], ["O", 0.8324, 0.3053, 0.7761], ["O", 0.4667, 0.7695, 0.517], ["O", 0.7914, 0.3674, 0.5738], ["O", 0.06, 0.4676, 0.6135], ["O", 0.9726, 0.5177, 0.8357], ["Si", 0.7043, 0.3677, 0.8772], ["O", 0.2386, 0.3744, 0.7545], ["O", 0.6944, 0.6648, 0.6642], ["O", 0.3921, 0.0807, 0.2818], ["O", 0.2497, 0.6516, 0.3459], ["Ti", 0.9018, 0.3082, 0.7209], ["O", 0.3217, 0.6095, 0.5839], ["Ti", 0.629, 0.4284, 0.3445], ["O", 0.481, 0.4604, 0.6979], ["O", 0.924, 0.7317, 0.8511], ["O", 0.1061, 0.0453, 0.3666], ["Si", 0.9298, 0.8539, 0.822], ["H", 0.2569, 0.4638, 0.2161], ["H", 0.7063, 0.1903, 0.3171], ["H", 0.8042, 0.9921, 0.2428], ["H", 0.29, 0.997, 0.1966], ["H", 0.1262, 0.3522, 0.8808], ["H", 0.0103, 0.3096, 0.9157], ["H", 0.4996, 0.2104, 0.9004], ["H", 0.1531, 0.7797, 0.8986]]}, "structure_after_r2scan": {"lattice_angstrom": [[11.46, 0.0, 0.0], [-5.73, 9.924, 0.0], [0.0, 0.0, 29.212]], "sites_fractional": [["Mo", 0.0609, 0.6658, 0.0536], ["Se", 0.7296, 0.3324, 0.9974], ["Se", 0.7274, 0.3318, 0.1106], ["Mo", 0.2283, 0.9996, 0.0539], ["Se", 0.8948, 0.6662, 0.9969], ["Se", 0.8946, 0.6658, 0.1107], ["Mo", 0.0612, 0.165, 0.0536], ["Se", 0.7281, 0.8322, 0.9967], ["Se", 0.7276, 0.8318, 0.1105], ["Mo", 0.228, 0.4987, 0.0538], ["Se", 0.8943, 0.165, 0.9969], ["Se", 0.8947, 0.1646, 0.1108], ["Mo", 0.3951, 0.8323, 0.0539], ["Se", 0.0605, 0.4978, 0.9975], ["Se", 0.0607, 0.4992, 0.1104], ["Mo", 0.3955, 0.3329, 0.0529], ["Se", 0.0615, 0.9986, 0.9967], ["Se", 0.0612, 0.9988, 0.1107], ["Mo", 0.5613, 0.6653, 0.0535], ["Se", 0.2274, 0.3321, 0.9966], ["Se", 0.2289, 0.3317, 0.1101], ["Mo", 0.7276, 0.9985, 0.0537], ["Se", 0.3942, 0.6654, 0.9968], ["Se", 0.3949, 0.6651, 0.1106], ["Mo", 0.5615, 0.1654, 0.0532], ["Se", 0.2287, 0.8331, 0.9974], ["Se", 0.2281, 0.8322, 0.1107], ["Mo", 0.7283, 0.4994, 0.0537], ["Se", 0.3939, 0.1646, 0.9965], ["Se", 0.3969, 0.1679, 0.1098], ["Mo", 0.8946, 0.8323, 0.0537], ["Se", 0.5627, 0.4997, 0.9962], ["Se", 0.5612, 0.4987, 0.1103], ["Mo", 0.8945, 0.3312, 0.0542], ["Se", 0.5611, 0.9982, 0.9965], ["Se", 0.5615, 0.9995, 0.1106], ["Si", 0.1907, 0.4869, 0.5766], ["O", 0.0929, 0.4508, 0.7222], ["O", 0.2215, 0.6587, 0.2636], ["O", 0.4603, 0.4299, 0.6113], ["O", 0.6059, 0.7566, 0.5987], ["O", 0.1243, 0.1123, 0.5303], ["O", 0.8601, 0.7997, 0.598], ["O", 0.2209, 0.9468, 0.4302], ["O", 0.7414, 0.3836, 0.3048], ["Si", 0.8798, 0.6387, 0.3942], ["O", 0.8208, 0.802, 0.5121], ["O", 0.1676, 0.9775, 0.6877], ["O", 0.8436, 0.3456, 0.6746], ["O", 0.7782, 0.2608, 0.8693], ["Si", 0.1805, 0.0136, 0.5474], ["O", 0.134, 0.1068, 0.7691], ["O", 0.0503, 0.0905, 0.6419], ["Si", 0.0887, 0.928, 0.4051], ["O", 0.0801, 0.6661, 0.908], ["Ti", 0.6247, 0.8345, 0.3888], ["Si", 0.8407, 0.8016, 0.4577], ["O", 0.5119, 0.4315, 0.3149], ["Si", 0.1618, 0.464, 0.4772], ["Si", 0.1226, 0.5023, 0.2441], ["Si", 0.5626, 0.1552, 0.4012], ["O", 0.985, 0.1156, 0.32], ["Si", 0.7752, 0.451, 0.5389], ["Si", 0.3843, 0.3932, 0.6599], ["O", 0.0621, 0.8587, 0.5429], ["O", 0.0128, 0.7804, 0.3802], ["O", 0.2438, 0.8515, 0.3246], ["O", 0.3059, 0.7406, 0.8146], ["Si", 0.6205, 0.4647, 0.7955], ["O", 0.8678, 0.6115, 0.5458], ["O", 0.2462, 0.2872, 0.3257], ["Si", 0.2909, 0.8692, 0.8252], ["O", 0.0195, 0.5964, 0.3203], ["O", 0.3685, 0.5174, 0.2755], ["O", 0.6502, 0.7112, 0.7426], ["O", 0.7658, 0.9801, 0.2686], ["O", 0.5701, 0.2813, 0.9046], ["O", 0.4575, 0.3733, 0.7926], ["O", 0.0686, 0.3687, 0.8897], ["O", 0.3038, 0.0344, 0.5153], ["O", 0.3257, 0.838, 0.4816], ["Si", 0.131, 0.1292, 0.3252], ["O", 0.4972, 0.8278, 0.4267], ["O", 0.3701, 0.3047, 0.5312], ["Si", 0.3021, 0.1141, 0.2542], ["Ti", 0.9056, 0.3404, 0.6185], ["O", 0.4633, 0.8652, 0.2963], ["O", 0.7552, 0.601, 0.3603], ["Ti", 0.9189, 0.4264, 0.2925], ["O", 0.1953, 0.3422, 0.4831], ["Si", 0.3854, 0.665, 0.7973], ["O", 0.2716, 0.0528, 0.2032], ["Si", 0.6437, 0.5913, 0.7111], ["Si", 0.2442, 0.4768, 0.7214], ["O", 0.8863, 0.4999, 0.398], ["Si", 0.6617, 0.7348, 0.7976], ["Si", 0.3252, 0.3835, 0.8036], ["O", 0.0005, 0.8365, 0.7725], ["O", 0.0705, 0.4022, 0.2887], ["O", 0.7895, 0.9287, 0.6549], ["O", 0.1913, 0.3446, 0.5729], ["O", 0.0421, 0.9961, 0.8463], ["Ti", 0.9255, 0.321, 0.8335], ["O", 0.564, 0.2923, 0.3863], ["O", 0.7898, 0.4041, 0.4878], ["O", 0.348, 0.5262, 0.8247], ["O", 0.2828, 0.4523, 0.6699], ["O", 0.4773, 0.0888, 0.4476], ["Si", 0.4924, 0.6795, 0.5593], ["O", 0.806, 0.8503, 0.8155], ["Si", 0.738, 0.7869, 0.6288], ["O", 0.8211, 0.2124, 0.3111], ["O", 0.5396, 0.7024, 0.3467], ["O", 0.2313, 0.2641, 0.8393], ["Si", 0.9019, 0.7654, 0.5498], ["O", 0.3613, 0.2769, 0.25], ["Si", 0.4022, 0.7555, 0.4709], ["Si", 0.4945, 0.4256, 0.5578], ["O", 0.7217, 0.206, 0.4126], ["O", 0.7373, 0.9882, 0.3574], ["O", 0.9852, 0.1937, 0.8207], ["Ti", 0.854, 0.3668, 0.4376], ["O", 0.8425, 0.6643, 0.4457], ["Si", 0.9102, 0.0847, 0.654], ["O", 0.6963, 0.5138, 0.7457], ["O", 0.5431, 0.7687, 0.8085], ["O", 0.2295, 0.049, 0.6002], ["O", 0.6426, 0.5991, 0.8221], ["Si", 0.4048, 0.9607, 0.3151], ["O", 0.8124, 0.4971, 0.898], ["O", 0.9195, 0.1545, 0.7034], ["Ti", 0.4106, 0.6815, 0.3074], ["O", 0.1616, 0.0574, 0.2826], ["Si", 0.0893, 0.1388, 0.8195], ["O", 0.7213, 0.8011, 0.429], ["O", 0.6211, 0.4057, 0.5505], ["O", 0.6763, 0.3828, 0.8228], ["O", 0.9722, 0.485, 0.2337], ["O", 0.2788, 0.9096, 0.874], ["O", 0.3074, 0.232, 0.666], ["Si", 0.18, 0.6903, 0.3158], ["Si", 0.3332, 0.9784, 0.4687], ["O", 0.2828, 0.9429, 0.7801], ["O", 0.2932, 0.5992, 0.4583], ["O", 0.5211, 0.567, 0.5365], ["O", 0.4973, 0.0451, 0.3593], ["O", 0.9836, 0.9295, 0.4422], ["O", 0.0259, 0.402, 0.4468], ["O", 0.3485, 0.6248, 0.7435], ["O", 0.8848, 0.1722, 0.6152], ["Ti", 0.1543, 0.9705, 0.7494], ["Si", 0.1877, 0.087, 0.6485], ["Si", 0.8297, 0.0698, 0.3143], ["O", 0.1881, 0.4681, 0.2013], ["Si", 0.9553, 0.6008, 0.8727], ["O", 0.1315, 0.5035, 0.5277], ["Si", 0.3687, 0.3804, 0.2905], ["Si", 0.2164, 0.2743, 0.5284], ["O", 0.8495, 0.2948, 0.7769], ["O", 0.4919, 0.7685, 0.5162], ["O", 0.8174, 0.3702, 0.5739], ["O", 0.0835, 0.4705, 0.6153], ["O", 0.9796, 0.5053, 0.8367], ["Si", 0.7067, 0.3531, 0.8747], ["O", 0.2485, 0.367, 0.7554], ["O", 0.7131, 0.6654, 0.6638], ["O", 0.403, 0.0727, 0.2807], ["O", 0.2737, 0.647, 0.346], ["Ti", 0.9219, 0.3078, 0.7221], ["O", 0.3438, 0.6101, 0.5834], ["Ti", 0.6453, 0.4256, 0.3429], ["O", 0.4963, 0.4688, 0.699], ["O", 0.9376, 0.7237, 0.8514], ["O", 0.1336, 0.0531, 0.3711], ["Si", 0.9454, 0.8479, 0.8234], ["H", 0.2733, 0.4737, 0.2078], ["H", 0.7314, 0.1951, 0.3184], ["H", 0.8226, 0.9993, 0.2423], ["H", 0.2677, 0.969, 0.1967], ["H", 0.1423, 0.3507, 0.8879], ["H", 0.085, 0.4314, 0.915], ["H", 0.4996, 0.1906, 0.8983], ["H", 0.1524, 0.759, 0.9025]]}, "definitions": "The barrier for holes is the channel's valence edge less the insulator's, and that for electrons is the insulator's conduction edge less the channel's. By our own rule, the glass's valence edge passes over one filled level for every 20 anions, which in oxides usually puts it 0.2 to 0.7 eV under the highest, and with nitrogen can put it further. Its conduction edge passes over up to as many empty levels that are spread over fewer than ten atoms.", "notes_on_the_results": {"caveats": ["The barriers rest on the dipoles of the film's faces, which the potential and the assumed amount of hydrogen set, and the standard errors leave that out. The potential feels no long-range field, and nothing keeps a film unpolarised. So a stack's barriers are for the film's middle, between faces whose own can differ by up to 1 eV in the stacks that count. An insulator that is grown on a sheet may meet it quite differently, and its screening of the sheet's gap isn't included."]}, "run_times": ["r²SCAN and HSE06 on the channel in our DFT code, 2 runs (3 to 12 atoms): 10 to 58 s each on 16 vCPUs (AMD EPYC).", "melt, quench and vibrations of the glass with PET-MAD, 6 runs (120 atoms): 1,881 to 2,859 s each on 4 vCPUs (AMD EPYC).", "r²SCAN relaxation of the glass in our DFT code, 6 runs (120 atoms): 203 to 392 s each on 16 vCPUs (AMD EPYC).", "levels of the glass in our DFT code, once with HSE06 and twice with dielectric-dependent PBE0, 6 runs (120 atoms): 291 to 526 s each on 16 vCPUs (AMD EPYC, Intel Xeon).", "melt and quench of the film with PET-MAD, 16 runs (147 atoms): 1,664 to 4,268 s each on 4 vCPUs (AMD EPYC).", "relaxation of the sheet on the film with PET-MAD and D3, 16 runs (183 atoms): 338 to 1,310 s each on 4 vCPUs (AMD EPYC).", "r²SCAN+rVV10 relaxation of the stack in our DFT code, 16 runs (183 atoms): 90 to 190 s each on 16 vCPUs (AMD EPYC, Intel Xeon)."]}